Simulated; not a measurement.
{"formula": "Pb4AtBr7", "space_group": "P3m1", "property": "electric field gradients and quadrupole couplings", "method": {"name": "r²SCAN+rVV10", "program": "dft", "known_error": "In our tests on 74 crystals, 83 quadrupole couplings of various elements lay typically 10% from the measured ones, and within 25% four times in five, though small ones can be far off."}, "notes": ["The gradients are for atoms at rest. Vzz is the tensor's principal value of largest size. A coupling is the size of eQVzz/h, for the isotope's tabulated quadrupole moment Q (Stone, IAEA, INDC(NDS)-0833, 2021). A site's number counts its element's sites in the structure's order.", "Spin–orbit coupling is left out, which can move the gradients at and beside Pb and At. In our tests it moved some heavy elements' by next to nothing, and Bi's in Bi₂Se₃ by over half.", "The remaining notes are on the crystal's structure and ground state.", "Nearly all the compounds of At from which the hull is built are copies of like elements' compounds, so a missing competing phase is likelier than usual.", "Spin–orbit coupling, left out unless a result names it, is strong in At. In our r²SCAN tests it raised four astatides' formation energies by 0.2 eV per At atom, lowered KAtF₄'s by as much, and narrowed the astatides' gaps by up to 0.9 eV.", "Without spin–orbit coupling, the gap in r²SCAN+rVV10 of a halide of Tl or Pb is typically about 10% too narrow.", "With spin–orbit coupling a gap in r²SCAN+rVV10 is usually too narrow, so it needn't be nearer the real one than the gap without."], "caution": "The crystal's structure or ground state is in some doubt; see the notes after the results.", "values": {"sites": {"Pb1": {"Vzz_1e21_V_per_m2": 6.55, "asymmetry": 0.0}, "Pb2": {"Vzz_1e21_V_per_m2": 6.7, "asymmetry": 0.0}, "Pb3": {"Vzz_1e21_V_per_m2": 0.62, "asymmetry": 0.0}, "Pb4": {"Vzz_1e21_V_per_m2": 6.76, "asymmetry": 0.0}, "At": {"Vzz_1e21_V_per_m2": 20.3, "asymmetry": 0.0}, "Br1": {"Vzz_1e21_V_per_m2": -1.84, "asymmetry": 0.0, "Vzz_axis": "along c", "isotope": "79Br", "quadrupole_coupling_size_MHz": 13.7, "highest_NQR_line_MHz": 6.85}, "Br2": {"Vzz_1e21_V_per_m2": -2.59, "asymmetry": 0.0, "Vzz_axis": "along c", "isotope": "79Br", "quadrupole_coupling_size_MHz": 19.3, "highest_NQR_line_MHz": 9.66}, "Br3": {"Vzz_1e21_V_per_m2": -2.54, "asymmetry": 0.0, "Vzz_axis": "along c", "isotope": "79Br", "quadrupole_coupling_size_MHz": 19.0, "highest_NQR_line_MHz": 9.49}, "Br4": {"Vzz_1e21_V_per_m2": -2.23, "asymmetry": 0.0, "Vzz_axis": "along c", "isotope": "79Br", "quadrupole_coupling_size_MHz": 16.7, "highest_NQR_line_MHz": 8.33}, "Br5": {"Vzz_1e21_V_per_m2": -3.02, "asymmetry": 0.0, "Vzz_axis": "along c", "isotope": "79Br", "quadrupole_coupling_size_MHz": 22.5, "highest_NQR_line_MHz": 11.3}, "Br6": {"Vzz_1e21_V_per_m2": -3.01, "asymmetry": 0.0, "Vzz_axis": "along c", "isotope": "79Br", "quadrupole_coupling_size_MHz": 22.5, "highest_NQR_line_MHz": 11.3}, "Br7": {"Vzz_1e21_V_per_m2": -3.02, "asymmetry": 0.0, "Vzz_axis": "along c", "isotope": "79Br", "quadrupole_coupling_size_MHz": 22.6, "highest_NQR_line_MHz": 11.3}}}, "structure": {"cell": {"a": 4.443, "c": 25.43}, "sites": [["Pb", "1a", 0, 0, 0], ["Pb", "1a", 0, 0, 0.2441], ["Pb", "1b", "1/3", "2/3", 0.4864], ["Pb", "1b", "1/3", "2/3", 0.7569], ["At", "1c", "2/3", "1/3", 0.5674], ["Br", "1a", 0, 0, 0.4219], ["Br", "1a", 0, 0, 0.6917], ["Br", "1b", "1/3", "2/3", 0.179], ["Br", "1b", "1/3", "2/3", 0.935], ["Br", "1c", "2/3", "1/3", 0.0644], ["Br", "1c", "2/3", "1/3", 0.3082], ["Br", "1c", "2/3", "1/3", 0.821]], "relaxed_in": "r²SCAN+rVV10", "starting_structure": "a guess, made by putting other elements into another crystal's structure, with its cell estimated from like compounds, by learned potentials and a fit to DFT's volumes"}, "ground_state": {"method": "r²SCAN+rVV10", "program": "dft", "energy_above_hull_meV_per_atom": 38, "magnetic_order": "none"}, "notes_on_the_results": {"notes": ["By Löwdin's projections, Br5's p orbital along the axis of Vzz holds 1.82 electrons, and the two across it 1.78 each on average; Br6's p orbital along the axis of Vzz holds 1.82 electrons, and the two across it 1.78 each on average; Br7's p orbital along the axis of Vzz holds 1.82 electrons, and the two across it 1.78 each on average. These counts move charge from anions to cations, so they compare only between sites with like neighbours, and to about 0.03 electron. In our tests an imbalance of under 0.2 electron followed the gradient poorly.", "We haven't compared a gradient at Pb1, Pb2, Pb3, Pb4 and At with measurement, so the known error doesn't cover it.", "The remaining notes are on the crystal's structure and ground state.", "The crystal's relaxation moved far from the starting structure."]}, "run_times": {"this_property": ["r²SCAN+rVV10 single point with electric field gradients (12 atoms, 144 k-points): 80 s on 4 vCPUs (Intel Xeon).", "r²SCAN+rVV10 single point (12 atoms, 144 k-points): 94 s on 4 vCPUs (Intel Xeon).", "Together these used 12 vCPU-minutes."]}}